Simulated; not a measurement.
{"formula": "Sc3RhGaAl2Sn2", "space_group": "Amm2", "property": "plasma frequency and Fermi velocity", "method": {"name": "r²SCAN", "program": "The DFT code and BoltzTraP2 26.3.1", "known_error": "In our tests on 28 metals, its plasma frequencies missed the measured ones by 13% in the median and were mostly too high, most of all in the magnets Fe and FeSn, at 1.7 and 2.6 times the measured."}, "notes": ["BoltzTraP2 interpolated the bands from 504 irreducible k-points. The sums over the Fermi surface are at 300 K, without spin–orbit coupling. The plasma frequency is Drude's, unscreened. All electrons are taken to have one mean free path λ, which isn't calculated. Correlations that make electrons heavier are left out."], "values": {"plasma_frequency_eV": 2.91, "rms_fermi_velocity_1e5_m_per_s": 4.56, "resistivity_times_mean_free_path_1e-16_ohm_m2": 27.4, "lowest_plasma_frequency_eV": 2.86, "highest_plasma_frequency_eV": 2.95, "resistivity_times_mean_free_path_along_best_axis_1e-16_ohm_m2": 24.3, "resistivity_times_mean_free_path_along_worst_axis_1e-16_ohm_m2": 30.3}, "structure": {"cell": {"a": 4.16, "b": 12.013, "c": 6.986}, "sites": [["Sc", "2a", 0, 0, 0], ["Sc", "4d", 0, 0.1962, 0.4091], ["Rh", "2a", 0, 0, 0.6112], ["Ga", "2b", 0.5, 0, 0.3801], ["Al", "4e", 0.5, 0.112, 0.7201], ["Sn", "4e", 0.5, 0.1672, 0.1063]], "relaxed_in": "r²SCAN", "starting_structure": "a calculated one from the Open Quantum Materials Database"}, "ground_state": {"method": "r²SCAN", "program": "dft", "energy_above_hull_meV_per_atom": 51, "magnetic_order": "none"}, "notes_on_the_results": {"notes": ["The plasma frequency is 2.95 eV along b, 2.91 along a and 2.86 along c, with a root mean square of 2.91. On their own k-mesh, these sums have 0.30 states per eV and atom at the Fermi level.", "The resistivity times λ is 24.3 × 10⁻¹⁶ Ω m² along a, 28.3 along b and 30.3 along c, with a harmonic mean of 27.4."]}, "run_times": {"this_property": ["r²SCAN single point with band energies (9 atoms, 240 k-points, bands at 80 k-points): 28 s on 4 vCPUs (Intel Xeon).", "r²SCAN single point with band energies, 4 runs (9 atoms, 240 k-points): from 15 s (bands at 207 k-points) to 22 s (bands at 320 k-points) on 16 vCPUs (AMD EPYC), summing to 78 s.", "BoltzTraP2, band interpolation and Boltzmann transport, 3 runs (9 atoms): from 3 s (5 bands, 80 irreducible k-points) to 4 s (6 bands, 504 irreducible k-points) on 4 vCPUs (Intel Xeon), summing to 10 s.", "Together these used 23 vCPU-minutes."]}}